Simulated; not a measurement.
{"formula": "NbNi5Cu2", "space_group": "I4/mmm", "property": "Bader charges", "method": {"name": "r²SCAN, with Bader's analysis of the density", "program": "our DFT code", "known_error": "In our tests on over 100 crystals, our DFT code's and VASP's mean charges of an element differed by 0.01 e in the median, and by about 0.3 e at most, in perchlorates, where our DFT code's match a calculation with all the electrons."}, "notes": ["Sites are numbered by element in the order of the structure's list, and are given only where an element's atoms differ by 0.05 e or more.", "A Bader charge is not an oxidation state: in a salt it's usually smaller, and in an alloy it also counts how the atoms share the space.", "Our own script averages the atoms' charges, and gives any maximum of the density on a bond between two like atoms of a non-metal or metalloid to those atoms.", "Electrons between the atoms, as in an electride, count as an atom's unless the density has a maximum there."], "structure": {"cell": {"a": 3.635, "c": 13.904}, "sites": [["Nb", "2a", 0, 0, 0], ["Ni", "2b", 0, 0, 0.5], ["Ni", "8g", 0, 0.5, 0.1273], ["Cu", "4e", 0, 0, 0.252]], "relaxed_in": "r²SCAN", "starting_structure": "a calculated one from the Alexandria database"}, "values": {"mean_charges_e": {"Nb": 1.28, "Ni": -0.26, "Cu": 0.01}, "charges_of_unlike_sites_e": {"Ni1": -0.36, "Ni2": -0.23}, "mean_basin_volumes_Å3": {"Nb": 12.0, "Ni": 11.5, "Cu": 11.1}}, "ground_state": {"method": "r²SCAN", "program": "our DFT code", "energy_above_hull_meV_per_atom": 28, "magnetic_order": "none"}, "run_times": {"this_property": ["Our DFT code, r²SCAN single point with Bader charges (8 atoms, 1,125 k-points): 26 s on 4 vCPUs (AMD EPYC)."]}}